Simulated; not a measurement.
{"formula": "Sc5Al2As", "space_group": "I4/mcm", "property": "relaxed structure and formation energy", "method": {"name": "r²SCAN", "program": "dft", "known_error": "On alloys and other crystals with few anions or none in our tests, it missed measured formation enthalpies by 0.05 eV per atom and volumes by 1.5% on average. Its competing phases and elements may have used any of our builds. Put on one zero, their energies agreed within 0.13 meV per atom in nine of ten, but about one magnetic run in fifty ended in another state."}, "notes": ["A learned potential took the relaxation's first steps, and DFT finished it. No distortion of lower symmetry was looked for, except any that an order of spins or orbitals brings, so the crystal may be unstable against one.", "The hull is built from a list of measured and predicted phases of these elements, in the same method. Most of those were relaxed by a learned potential and then loosely by DFT, which in a few left the potential's cell as it was.", "In our tests the cohesive energies of 22 transition metals missed by 0.4 eV per atom on average, and a compound carries its elements' errors in proportion.", "The states at the Fermi level are averaged over about 0.1 eV.", "A label such as Sc1 counts that element's sites, in the structure's order.", "The formation energy is relative to hcp Sc (ferromagnetic in r²SCAN, unlike the real metal; the moments lower that metal by about 40 meV per Sc atom), fcc Al and black As (not its usual form).", "Our list of phases has no other structure of this formula, so none was compared."], "values": {"formation_energy_eV_per_atom": -0.599, "energy_above_hull_meV_per_atom": 86, "cohesive_energy_eV_per_atom": 4.37, "band_gap_eV": 0.0, "states_at_fermi_level_per_eV_per_atom": 0.61, "unenhanced_sommerfeld_coefficient_mJ_per_K2_per_mol_of_atoms": 1.45, "density_g_per_cm3": 3.57, "volume_Å3_per_atom": 20.55, "magnetic_order": "none", "dimensions_of_bonding": 3, "is_polar": false, "nearest_neighbours_Å": {"Sc–Al": 2.8, "Sc–As": 2.86}, "neighbours": {"Sc1": "2 As at 2.86 Å, 4 Al at 2.94 Å and 8 Sc at 3.34 Å", "Sc2": "3 Al (1 at 2.80 and 2 at 2.84 Å), 7 Sc at 2.98 to 3.47 Å and 2 As at 3.07 Å", "Al": "8 Sc (2 at 2.80, 4 at 2.84 and 2 at 2.94 Å) and 1 Al at 2.92 Å", "As": "10 Sc (2 at 2.86 and 8 at 3.07 Å)"}, "lowest_mixture_of_other_formulas": [{"formula": "Sc2Al", "space_group": "P6_3/mmc", "share_of_atoms": 0.562, "formation_energy_eV_per_atom": -0.376, "structure_is_from": "the Materials Project"}, {"formula": "Sc3As2", "space_group": "Pnma", "share_of_atoms": 0.312, "formation_energy_eV_per_atom": -1.324, "structure_is_from": "the Materials Project"}, {"formula": "ScAl", "space_group": "Pbam", "share_of_atoms": 0.125, "formation_energy_eV_per_atom": -0.479, "structure_is_from": "OQMD"}], "energy_above_that_mixture_meV_per_atom": 86}, "structure": {"cell": {"a": 7.577, "c": 11.452}, "sites": [["Sc", "4c", 0, 0, 0], ["Sc", "16l", 0.1588, 0.6588, 0.1517], ["Al", "8h", 0.3638, 0.8638, 0], ["As", "4a", 0, 0, 0.25]], "relaxed_in": "r²SCAN", "before_relaxation": {"source": "a guess, made by putting other elements into a known structure and scaling its cell", "space_group": "I4/mcm", "cell": {"a": 7.302, "c": 12.407}, "sites": [["Sc", "4c", 0, 0, 0], ["Sc", "16l", 0.1575, 0.6575, 0.1453], ["Al", "8h", 0.3622, 0.8622, 0], ["As", "4a", 0, 0, 0.25]]}}, "notes_on_the_results": {"notes": ["No lower state came from starting with parallel or opposed spins."]}, "run_times": {"relaxation_and_ground_state": ["The learned potential PET-MAD, first guess at the structure, which DFT may not use (16 atoms): 14 s on 4 vCPUs (AMD EPYC).", "r²SCAN single point, 2 runs (16 atoms): 13 s (144 k-points, light settings) and 21 s (32 k-points, spin-polarised) on 4 vCPUs (AMD EPYC).", "r²SCAN single point, 8 runs: from 9 s (16 atoms, 144 k-points, spin-polarised, light settings) to 23 s (32 atoms, 72 k-points, spin-polarised, light settings) on 16 vCPUs (AMD EPYC), summing to 1.8 min.", "r²SCAN relaxation, 3 runs (16 atoms, 5×5×5 k-mesh): from 8 s (2 steps) to 36 s (spin-polarised, 8 steps) on 16 vCPUs (AMD EPYC), summing to 70 s.", "r²SCAN single point with band energies (16 atoms, 144 k-points, bands at 66 k-points): 11 s on 16 vCPUs (AMD EPYC).", "Together these used 54 vCPU-minutes."]}}